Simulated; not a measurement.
{"formula": "BaCu2Sn2", "space_group": "I4/mmm", "property": "optical response and colour of a metal", "method": {"name": "r²SCAN", "program": "dft", "known_error": "In our tests on 21 metals, its reflectance near 633 nm missed the measured one by 4 percentage points in the median, but by 19 to 28 in copper, TiN and AuAl₂, and in an earlier test by 38 in VN."}, "notes": ["The spectrum is that of independent particles, without local fields or spin–orbit coupling. The free electrons' damping isn't calculated, but taken as 0.1 eV. The transitions between bands are smeared by 0.1 eV, and their lifetimes, which would smooth peaks and dips, are left out.", "A reflectance is a flat surface's at normal incidence, and the colour is that of its mirror reflection in daylight. They and ε are means over polarisations. The film is free-standing and has that mean ε, and the sunlight is AM1.5G. The sphere is far smaller than the wavelength, and a value for a range is a mean over photon energy. The dip is the lowest clear local minimum from 390 to 750 nm, and its place is only rough.", "r²SCAN puts the filled d bands of Cu too high, so any transitions from them begin too low, in a true metal by some tenths of an eV.", "The lowest plasmon is taken as the first energy at which ε₁ rises through zero with an ε₂ under 2, or under 5 if that zero is sharp. The strongest peak of energy loss can lie far higher. Over 8 eV ε₁ often grazes zero, so the plasmon can be many eV wide, and another zero could have counted. Its energy hasn't been tested against measurement."], "caution": "The crystal's structure or ground state is in some doubt; see the notes after the results.", "values": {"unscreened_plasma_energy_of_free_electrons_eV": 5.13, "least_unscreened_plasma_energy_over_polarisations_eV": 4.94, "polarisation_of_plasmon_and_onset": "along c", "lowest_plasmon_eV": 12.14, "interband_onset_eV": null, "reflectance_percent": {"450 nm": 50, "550 nm": 48, "633 nm": 47, "650 nm": 47}, "permittivity_at_633_nm": {"ε1": 2.1, "ε2": 16}, "dip_in_reflectance": {"wavelength_nm": 400, "reflectance_percent": 40}, "interband_ε2": {"0.5 eV": 20, "0.75 eV": 15, "1 eV": 11, "1.25 eV": 9.1, "1.5 eV": 10, "2 eV": 15, "3 eV": 9.3, "5 eV": 6.6}, "colour_CIELAB": {"L*": 75, "a*": -2, "b*": -1, "C*": 2}, "sunlight_absorbed_by_an_opaque_piece_percent": 46, "daylight_through_a_10_nm_film_percent": 29, "width_of_hyperbolic_range_eV": 0.0, "absorption_of_a_small_sphere_in_water_um2_per_um3": {"400 to 700 nm": 19, "700 to 1350 nm": 9.5}, "mean_interband_ε2_from_800_to_2500_nm": 12}, "structure": {"cell": {"a": 4.646, "c": 11.079}, "sites": [["Ba", "2a", 0, 0, 0], ["Cu", "4d", 0, 0.5, 0.25], ["Sn", "4e", 0, 0, 0.3628]], "relaxed_in": "r²SCAN", "starting_structure": "a calculated one from the Open Quantum Materials Database"}, "ground_state": {"method": "r²SCAN", "program": "dft", "energy_above_hull_meV_per_atom": 56, "magnetic_order": "none"}, "notes_on_the_results": {"notes": ["The free electrons' plasma energy is 5.13 eV (4.9 across c and 5.5 along c). The plasmon is given for light polarised along c, where the crystal conducts best. That polarisation's ε₁ first rises through zero at 1.53 eV, but with an ε₂ of 9.2 that is too damped to count as a plasmon. The lowest zero that is sharp, or has little loss, is the plasmon at 12.14 eV.", "Up to 8 eV, the mean ε₂ of the transitions between bands has a local peak of 15 at 1.9 eV. For light polarised along c, the ε₂ of the transitions between bands is already over 1 at 0.3 eV, the lowest energy that is looked at, so no onset is given. A clear window, in which it stays under 1 just above the plasmon, is looked for only where the plasmon lies under 5 eV.", "At 633 nm, depending on the polarisation, it reflects 45% across c and 51% along c, a contrast of 6 points.", "Between 0.5 and 5 eV, a small sphere of it in water absorbs with its most prominent peak at 2.98 eV, where its cross-section for each volume is 33 μm² per μm³ and ε is −2.2 + 6.4i for the polarisation that absorbs most. By 5 eV that cross-section has risen further, to 79. The sphere's plasmon needs ε₁ near −3.5 and a small ε₂.", "From 2.00 eV to 2.55 eV, ε₁ is negative for one polarisation and positive for another, and that is the widest of several such stretches. But to count as hyperbolic it has to be larger in size than ε₂ in both, and no such range is 0.05 eV wide. Within that stretch it comes nearest at 2.32 eV, where ε is 4.7 + 16i across c and −4.0 + 14i along c.", "The remaining notes are on the crystal's structure and ground state.", "Another structure of this formula, one built by analogy with a form of SrCu₂Sn₂, in space group C2/m, lies 20 meV per atom below the crystal."]}, "run_times": {"this_property": ["r²SCAN single point with independent-particle optics (5 atoms, 512 k-points, 78 bands, k·p interpolation between the k-points): 47 s on 4 vCPUs (AMD EPYC)."]}}